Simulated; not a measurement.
{"formula": "In2GaCrBr6", "space_group": "R-3", "property": "refractive index and optical absorption", "method": {"name": "r²SCAN+U+rVV10 by independent particles, moved to HSE06's gap, without excitons, local fields, phonons or spin–orbit coupling", "program": "dft", "known_error": "We have no test on magnets, and in our tests on 54 other crystals with direct gaps over 1.2 eV, it missed the refractive index measured below the gap by 3% on average."}, "notes": ["In a magnet one shift for all transitions is crude, and those within an ion's own shell, which colour many such crystals, are missing. Its magnetic order, with its orbitals, has less symmetry than the given structure, and so adds to any difference between polarisations. Domains, or warmth, would average that part out.", "Spin–orbit coupling, which is left out, may change the gap and this spectrum.", "The onsets share the error of HSE06's gap. In our tests on 44 magnetic insulators of 3d metals, HSE06 missed the measured gap, mostly an edge of absorption, by 0.7 eV on average, and was usually too wide.", "The remaining notes are on the crystal's structure and ground state.", "In our tests on five chlorides and bromides, the gap in r²SCAN with a U was up to 1.5 eV too narrow.", "r²SCAN+U+rVV10 can choose the wrong magnetic order, or give one to a crystal that really has none."], "caution": "Some of these results are doubtful; see the notes after them.", "values": {"refractive_index_at_long_wavelengths": 2.56, "electronic_permittivity": 6.57, "refractive_index_at_589_nm": 2.93, "refractive_index_at_589_nm_by_polarisation": {"across c": 3.2, "along c": 2.32}, "birefringence_at_long_wavelengths": 0.097, "birefringence_at_589_nm": 2.416, "abbe_number": null, "onset_of_direct_absorption_at_1_per_μm_eV": 1.6, "onset_above_band_gap_eV": 0.05, "onset_of_direct_absorption_at_10_per_μm_eV": 1.78, "direct_absorption_at_589_nm_per_μm": 29, "efficiency_of_an_ideal_solar_cell_0.5_μm_thick_by_direct_absorption_percent": 29.3}, "structure": {"cell": {"a": 7.703, "c": 17.54}, "sites": [["In", "6c", 0, 0, 0.2648], ["Ga", "3a", 0, 0, 0], ["Cr", "3b", 0, 0, 0.5], ["Br", "18f", 0.0336, 0.4495, 0.2497]], "relaxed_in": "r²SCAN+U+rVV10 (U = 1 eV on Cr)", "starting_structure": "a calculated one from the Alexandria database"}, "ground_state": {"method": "r²SCAN+U+rVV10", "program": "dft", "energy_above_hull_meV_per_atom": 93, "magnetic_order": "antiferromagnetic"}, "notes_on_the_results": {"notes": ["Every transition is moved up by 0.57 eV, which makes the least direct gap 1.56 eV, as in HSE06. That is also its band gap, to within 0.02 eV.", "The transition across r²SCAN+U+rVV10's least direct gap is allowed: its Kane energy 2|p|²/m is 1.03 eV, as a mean over polarisations (1.5 across c and 0.07 along c).", "Some polarisation reaches 1 per μm at 1.56 eV, and at 1.83 eV all of them do, a spread of 0.27 eV. By axis, it is first reached at 1.58 eV across c and 1.65 eV along c.", "Up to 9 eV, the mean ε₂, smoothed by 0.1 eV, has peaks of 8.2 at 2.0 eV, 3.8 at 3.8 eV and 9.1 at 5.4 eV.", "Light of 589 nm lies above the direct gap, so the index there is the real part of a complex one, which we haven't tested and which can change fast with the wavelength. The mean index doesn't rise from 656 nm to 486, where it is 3.51 and 1.96, so it has no Abbe number.", "Sunlight (AM1.5G) offers 27.4 mA/cm² above the band gap of 1.55 eV, of which a film 500 nm thick on a mirror, with no reflection at its front, absorbs 25.6. With only the radiative loss of a perfect absorber with that gap, a film's efficiency would be 29.3%.", "The order of its spins splits polarisations that the given structure makes alike, so the spread of the onsets is unsure, and the birefringence may owe something to that order.", "The remaining notes are on the crystal's structure and ground state.", "The crystal's relaxation moved far from the starting structure.", "The crystal's relaxation began in space group R3 with 10 atoms in the primitive cell, and ended within 0.03 Å of the higher symmetry of space group R-3.", "In its magnetic order, a distortion shifts atoms by up to 0.02 Å, which is averaged out in the structure that is given."]}, "run_times": {"this_property": ["HSE06 single point with band energies (20 atoms, 18 k-points, bands at 7 k-points, spin-polarised): 45 s on 32 vCPUs (AMD EPYC).", "r²SCAN+U+rVV10 single point with independent-particle optics (20 atoms, 108 k-points, 210 bands, k·p interpolation between the k-points, spin-polarised): 2.4 min on 16 vCPUs (AMD EPYC).", "r²SCAN+U+rVV10 single point with independent-particle optics (20 atoms, 108 k-points, 1 k-point for the optics, 42 empty bands, spin-polarised): 58 s on 16 vCPUs (AMD EPYC).", "Together these used 78 vCPU-minutes."]}}